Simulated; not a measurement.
{"formula": "Na3Ac2USe6", "space_group": "C2/m", "property": "a calculation that gave no result", "of": {"calculation": "an absorption spectrum", "settings": {"gap": "HSE06", "wavelength": 589, "thickness": 500}}, "method": {"name": "an absorption spectrum, for the crystal as relaxed in r²SCAN+rVV10", "program": "dft"}, "notes": ["The remaining notes are on the crystal's structure and ground state.", "A partly filled 5f shell has several states in r²SCAN, and a calculation can end in one that is up to 0.1 eV per atom above the lowest, with another gap and another ranking of the magnetic orders.", "The ground state's moments on uranium are the spins alone, without the orbital moments that spin–orbit coupling brings. The real moments on uranium, and their order, may be quite different, or they may vanish.", "The ground state's two gaps alone don't show whether spin–orbit coupling has inverted the bands.", "With spin–orbit coupling a gap in r²SCAN+rVV10 is usually too narrow, unless the bands are inverted, so it needn't be nearer the real one than the gap without.", "r²SCAN+rVV10 can choose the wrong magnetic order, or give one to a crystal that really has none."], "caution": "The crystal's structure or ground state is in some doubt; see the notes after the results.", "structure": {"cell": {"a": 18.753, "b": 4.399, "c": 8.573, "beta": 100.8}, "sites": [["Na", "2a", 0, 0, 0], ["Na", "4i", 0.3345, 0, 0.6689], ["Ac", "4i", 0.3347, 0, 0.172], ["U", "2c", 0, 0, 0.5], ["Se", "4i", 0.1615, 0, 0.5743], ["Se", "4i", 0.166, 0, 0.0827], ["Se", "4i", 0.4986, 0, 0.7353]], "relaxed_in": "r²SCAN+rVV10", "starting_structure": "a calculated one from the Alexandria database"}, "ground_state": {"method": "r²SCAN+rVV10", "program": "dft", "energy_above_hull_meV_per_atom": 10, "magnetic_order": "ferromagnetic", "kind_of_order_is_decided_in_this_method": false}, "notes_on_the_results": {"notes": ["The electrons settled in another state when the spectrum was calculated.", "The remaining notes are on the crystal's structure and ground state.", "The magnetic order is undecided, since the lowest states are too close to rank with confidence.", "In r²SCAN+rVV10, a gap as narrow as this crystal's is often half the real one, or less."]}, "run_times": {"this_calculation": ["r²SCAN+rVV10 single point with independent-particle optics (12 atoms, 144 k-points, 1 k-point for the optics, 52 empty bands, spin-polarised): 3.4 min on 16 vCPUs (Intel Xeon)."]}}